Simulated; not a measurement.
{"formula": "Ag4HgGe2S7", "space_group": "Cc", "property": "second-order optical susceptibility", "method": {"name": "r²SCAN perturbation theory to third order, for the electrons at low frequency with the ions held", "program": "The DFT code, with our own scripts for the figures over directions", "known_error": "In our tests on CdTe, ZnGeP₂, GaAs and ZnO, whose gaps in r²SCAN are under 1.5 eV, the largest entries were 1.2, 1.2, 1.35 and 3.2 times those measured with infrared light (ZnO's by Zu et al., arXiv:2304.14532), and a smaller entry was far rougher."}, "notes": ["The response has local fields but no excitons, and keeps r²SCAN's own gap, which is about 0.9 eV on its k-mesh, though a mesh can miss the band edges.", "d is half of χ⁽²⁾, in Voigt's notation with x along a, y along b and z normal to both. Symmetry, and Kleinman's at low frequency, gives the entries that aren't listed, and all change sign in the inverted crystal.", "A powder's d is Kurtz and Perry's root mean square over orientations, which ignores phase matching. The largest d is a size, without its sign.", "The tests that give the known error had no compound of Hg.", "The values leave out spin–orbit coupling.", "The remaining notes are on the crystal's structure and ground state.", "r²SCAN puts Cu's and Ag's filled d levels too high, so such a compound's gap is typically 0.6 to 1.1 eV too narrow, and can close."], "values": {"powder_d_pm_per_V": 32.2, "largest_d_with_pump_and_harmonic_polarised_alike_pm_per_V": 57.3, "light_polarised_for_that_d": "at θ = 69° from z and φ = 0° from x", "d_pm_per_V": {"d33": -39.5, "d11": 39.3, "d12": -31.8, "d31": 28.2, "d32": -3.37, "d13": 1.88}, "refractive_indices_for_light_polarised": {"at θ = 35° from z and φ = 180° from x": 2.634, "along b": 2.638, "at θ = 55° from z and φ = 0° from x": 2.771}, "miller_ratio_pm_per_V": 0.136}, "structure": {"cell": {"a": 17.621, "b": 6.818, "c": 10.585, "beta": 92.79}, "sites": [["Ag", "4a", 0, 0.1067, 0], ["Ag", "4a", 0.0644, 0.2815, 0.3645], ["Ag", "4a", 0.2144, 0.3136, 0.0716], ["Ag", "4a", 0.2775, 0.1711, 0.4555], ["Hg", "4a", 0.4293, 0.1648, 0.186], ["Ge", "4a", 0.1385, 0.179, 0.7119], ["Ge", "4a", 0.3487, 0.3291, 0.7844], ["S", "4a", 0.0495, 0.3299, 0.8215], ["S", "4a", 0.1074, 0.1254, 0.1683], ["S", "4a", 0.1638, 0.3384, 0.5404], ["S", "4a", 0.2439, 0.1703, 0.8556], ["S", "4a", 0.3147, 0.3594, 0.2522], ["S", "4a", 0.3902, 0.1855, 0.6122], ["S", "4a", 0.4342, 0.2882, 0.9418]], "relaxed_in": "r²SCAN", "starting_structure": "a calculated one from the Materials Project"}, "ground_state": {"method": "r²SCAN", "program": "dft", "energy_above_hull_meV_per_atom": 3, "magnetic_order": "none"}, "notes_on_the_results": {"notes": ["Miller's ratio is the powder's d over the cube of the mean linear susceptibility. The run bounds its own numerical error at 0.06 pm/V in an entry of d."]}, "run_times": {"this_property": ["r²SCAN DFPT Raman tensors and χ⁽²⁾ with their ground state (28 atoms, 48 k-points, 320-point k-mesh for the density and further k-points of its own for the field's response): 26 min on 32 vCPUs (AMD EPYC)."]}}